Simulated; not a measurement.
{"fragment": "CHNCH", "formula": "C2H2N", "face": "Pt(111)", "about": "Part of a network of reactions for the thermal atomic layer deposition of Pt on itself. The slab was cut from the crystal at rev-vdW-DF2's lattice (a = 3.954 Å), and is 6.8 Å thick, with its lowest 50% of atoms held. In rev-vdW-DF2's tests of this slab with Cl, CO and an adatom, a finer k-mesh than the energies' moved an energy of adsorption by up to 0.02 eV (1.5%), a wider cell (where the site was the same) by 0.03 eV (1.7%), and more held layers by 0.04 eV (2.7%), where the percentages are of those energies' mean size.", "method": "Plane-wave PAW DFT. rev-vdW-DF2 made the structures and vibrations, from starts that learned potentials proposed, and r²SCAN+rVV10, optB88-vdW and RPBE are single points on those structures. optB88-vdW is close kin to rev-vdW-DF2, so their agreement shows little, and RPBE has no dispersion, so it binds large fragments too weakly. A star marks what is adsorbed. Each fragment is alone in its cell on a clean face, where a film that grows is crowded and rough. Energies are electronic, with no zero-point energy unless they say so. The slab is Pt76, with its lowest 38 atoms held, in a cell of 1.29 nm² by 22.5 Å, with a dipole correction. Its k-mesh is 2×2 shifted for structures and 3×3 shifted for energies, which are extrapolated from a Gaussian smearing of 0.2 eV. Each energy had a search for lower electronic states. rev-vdW-DF2's also tested for a magnet, and the other methods have spin only where it found one. Free molecules and solids were relaxed in rev-vdW-DF2 too, in cells and meshes of their own, and each method has one cutoff for them and the slab. Atoms count as bonded within 1.22 times the sum of their covalent radii plus 0.1 Å, and hollows of different stacking aren't told apart. Wavenumbers are with the slab held still, so by the reduced mass the stretch of a bond to one of its atoms is too low, by up to about half where that atom is much the lighter.", "search": "The learned potential PET-MAD relaxed 112 starts, which were made by docking it at random sites. It then tried 64 changes to the lowest. Another learned potential relaxed 144 more starts. DFT relaxed 3 of the proposed structures.", "known_errors": ["Against 9 binding energies of H, O and small molecules on Ru, Rh and Ir, derived from measurements, the mean absolute error was 0.33 eV (29% of the mean size) in rev-vdW-DF2, 0.49 (43%) in r²SCAN+rVV10, 0.33 (29%) in optB88-vdW and 0.29 (25%) in RPBE. In rev-vdW-DF2, all of them were too strong. RPBE's error is mostly that of NH₃ and two alkanes, which it binds too weakly or not at all. In rev-vdW-DF2, 7 differences between them of over 0.2 eV (0.61 on average) were 25% off, and 100% had the right sign. So rev-vdW-DF2 missed our pass mark (0.2 eV and 25%, with differences under 50% off and 85% right in sign). Trends between faces are barely tested. No measured case had a halogen, a precursor or a large ligand, or was on Mo or a compound.", "A random 75 early fragments were searched again, about three times as hard and from another seed. In rev-vdW-DF2 that found a state over 0.1 eV lower (3% of a mean formation energy) in 6 of them, by at most 0.8 eV. The larger ones among them had had about 50 to 65 starts on PET-MAD, where later ones have 112."], "formation_energy_eV": {"reaction": "2 CH4(g) + NH3(g) → CHNCH* + 4.5 H2(g)", "rev-vdW-DF2": 2.95, "r²SCAN+rVV10": 3.17, "optB88-vdW": 2.93, "RPBE": 3.98, "range": "1.05 eV, 32% of their mean size (0.24 eV without RPBE)", "signs": "agree"}, "in_rev-vdW-DF2": {"bonded": "C to 2 Pt; C to 1 Pt", "bonds_to_the_slab_Å": {"C1–Pt(s)": [2.09, 2.09], "C4–Pt(s)": [1.97]}, "own_bonds_Å": {"C1–H2": 1.1, "C1–N3": 1.38, "N3–C4": 1.28, "C4–H5": 1.1}, "bader_charge_e": -0.03, "bader_charges_e": {"C1": 0.3, "H2": 0.08, "N3": -1.12, "C4": 0.61, "H5": 0.1}, "work_function_eV": {"clean": 5.95, "with_it": 5.71}, "d_band_centre_of_the_bonded_atoms_when_clean_eV": -2.18, "largest_move_of_a_slab_atom_Å": 0.18, "wavenumbers_cm-1": "133 188 280 426 427 540 657 770 783 1008 1176 1208 1466 2988 3026", "poses_and_their_eV_above_it_on_the_structures_mesh": [["C to 2 Pt; C to 1 Pt", 0.0], ["C to 1 Pt (×2)", 0.22], ["C to 2 Pt (×2)", 0.29]], "structure_Å": "C1 0.00 0.00 1.72; H2 0.94 0.11 2.28; N3 -1.10 -0.13 2.54; C4 -2.29 -0.27 2.08; H5 -3.14 -0.37 2.75; Pt(s) 0.13 -1.37 0.16; Pt(s) -0.19 1.36 0.15; Pt(s) -2.57 -0.30 0.13"}, "run_times": ["a search for a fragment's poses with the learned potential PET-MAD (81 atoms): 470 s on 16 vCPUs (AMD EPYC).", "relaxations with a learned potential, and not DFT (81 atoms): 15 s on one shared H100.", "rev-vdW-DF2 relaxation of a slab, 4 runs (76 to 81 atoms): 85 to 352 s each on 16 vCPUs (AMD EPYC, Intel Xeon).", "rev-vdW-DF2 single point on a slab, with a search for lower electronic states, 3 runs (76 to 81 atoms): 46 to 1,512 s each on 16 vCPUs (AMD EPYC, Intel Xeon).", "r²SCAN+rVV10 single point on a slab, with a search for lower electronic states, 2 runs (76 to 81 atoms): 208 to 467 s each on 16 vCPUs (AMD EPYC, Intel Xeon).", "optB88-vdW single point on a slab, with a search for lower electronic states, 2 runs (76 to 81 atoms): 71 to 98 s each on 16 vCPUs (AMD EPYC).", "RPBE single point on a slab, with a search for lower electronic states, 2 runs (76 to 81 atoms): 78 to 104 s each on 16 vCPUs (AMD EPYC, Intel Xeon).", "rev-vdW-DF2 force constants of an adsorbate by finite differences in the DFT code (81 atoms): 1,075 s on 16 vCPUs (Intel Xeon)."]}